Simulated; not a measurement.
{"formula": "Ba2Cu3O5", "space_group": "Cmmm", "property": "surface energy and band edges", "of": {"face": "(1 1 0)", "termination": "half a plane of Cu, with O at 0.39 Å, Cu at 0.77 Å, O at 1.15 Å and Ba at 1.55 Å beneath it as cut"}, "method": {"name": "r²SCAN on a slab, with HSE06 for the band edges that are marked so", "program": "dft"}, "notes": ["The cut leaves half of one plane on each side, and a face that ends in a whole plane can have very different values.", "The slab is bare and stoichiometric. A learned potential (PET-OMat) chose its cut and starting positions, from which r²SCAN relaxed it, with its middle held.", "The remaining notes are on the crystal's structure and ground state.", "r²SCAN can choose the wrong magnetic order, or give one to a crystal that really has none."], "caution": "Some of these results are doubtful; see the notes after them.", "values": {"surface_energy_J_per_m2": null, "ionisation_energy_eV": null, "electron_affinity_eV": null}, "structure": {"cell": {"a": 3.975, "b": 19.5, "c": 3.856}, "sites": [["Ba", "4i", 0, 0.1032, 0], ["Cu", "2c", 0.5, 0, 0.5], ["Cu", "4j", 0, 0.3017, 0.5], ["O", "2d", 0, 0, 0.5], ["O", "4j", 0, 0.2054, 0.5], ["O", "4j", 0, 0.3999, 0.5]], "relaxed_in": "r²SCAN", "starting_structure": "a calculated one from the Alexandria database", "slab": {"atoms": 100, "thickness_A": 19.5, "surface_cell": {"a": 7.71, "b": 9.95, "gamma": 90.0}}}, "ground_state": {"method": "r²SCAN", "program": "dft", "energy_above_hull_meV_per_atom": 29, "magnetic_order": "antiferromagnetic"}, "notes_on_the_results": {"notes": ["The slab, or the cell that it's set against, may not have kept the crystal's state of spins and orbitals, since the slab has under a quarter of that cell's gap. So its figures are unreliable, and none is given as a value.", "The cut breaks 10.4 Ba–O (2.77 Å) and 10.4 Cu–O (1.95 to 1.99 Å) bonds per nm², for the two new faces together.", "The remaining notes are on the crystal's structure and ground state.", "Learned potentials relaxed some other structures of this formula and put them higher, and DFT didn't calculate them, so one may still be lower.", "Without a U, the gap in r²SCAN of a compound with moments on an open d shell can be several times too narrow."], "on_the_method": {"known_error": "None applies, since it gives no value."}}, "run_times": {"this_property": ["The learned potential PET-OMat, first guess at the structure, which DFT may not use (20 atoms): 10 s on 4 vCPUs (AMD EPYC).", "The learned potential PET-OMat, screening and relaxations of candidate slabs, 6 runs: from 8 s (at most 96 atoms) to 6.0 min (at most 96 atoms, 10 faces) on 16 vCPUs (AMD EPYC), summing to 16 min.", "r²SCAN relaxation in a fixed cell, with its SCF unconverged, 2 runs (120 atoms, 9 k-points, spin-polarised, cell with vacuum): 50 min to 3.5 h each on 16 vCPUs (Intel Xeon).", "r²SCAN relaxation in a fixed cell, out of memory (120 atoms, 9 k-points, spin-polarised, cell with vacuum): 2 s on 32 vCPUs (AMD EPYC).", "r²SCAN single point, 12 runs (spin-polarised): from 12 s (20 atoms, 144 k-points) to 14 min (100 atoms, 48 k-points, cell with vacuum) on 16 vCPUs, summing to 42 min.", "r²SCAN relaxation in a fixed cell, 8 runs (spin-polarised, cell with vacuum): from 28 s (40 atoms, 16 k-points, 5 steps) to 19 min (100 atoms, 20 k-points, 10 steps) on 16 vCPUs (AMD EPYC), summing to 33 min.", "r²SCAN single point with band energies, 2 runs (spin-polarised): 14 s (20 atoms, 75 k-points, bands at 1 k-point) and 1.8 min (60 atoms, 36 k-points, bands at 24 k-points, cell with vacuum) on 16 vCPUs (AMD EPYC).", "r²SCAN single point with band energies (20 atoms, 30 k-points, bands at 1 k-point, spin-polarised): 21 s on 4 vCPUs (Intel Xeon).", "HSE06 single point with band energies (20 atoms, 30 k-points, bands at 3 k-points, spin-polarised): 28 s on 16 vCPUs (AMD EPYC).", "HSE06 single point, 3 runs (9 k-points, spin-polarised, cell with vacuum): from 1.9 min (40 atoms) to 26 min (60 atoms) on 16 vCPUs, summing to 40 min.", "Together these used 105 vCPU-hours.", "These runs were for 4 cuts of its faces together."]}}